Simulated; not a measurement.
{"formula": "Y2IrPd3In2", "space_group": "P3m1", "property": "relaxed structure and formation energy", "method": {"name": "r²SCAN", "program": "dft", "known_error": "On alloys and other crystals with few anions or none in our tests, it missed measured formation enthalpies by 0.05 eV per atom and volumes by 1.5% on average. Its competing phases and elements may have used any of our builds. Put on one zero, their energies agreed within 0.13 meV per atom in nine of ten, but about one magnetic run in fifty ended in another state."}, "notes": ["A learned potential took the relaxation's first steps, and DFT finished it. No distortion of lower symmetry was looked for, except any that an order of spins or orbitals brings, so the crystal may be unstable against one.", "The values with spin–orbit coupling rest on a further run, with no atom moved. All the others leave it out.", "The hull is built from a list of measured and predicted phases of these elements, in the same method. Most of those were relaxed by a learned potential and then loosely by DFT, which in a few left the potential's cell as it was.", "In our tests the cohesive energies of 22 transition metals missed by 0.4 eV per atom on average, and a compound carries its elements' errors in proportion.", "The states at the Fermi level are averaged over about 0.1 eV.", "A label such as Y1 counts that element's sites, in the structure's order.", "Our list of phases has no other structure of this formula, so none was compared."], "values": {"formation_energy_eV_per_atom": -0.802, "energy_above_hull_meV_per_atom": 47, "cohesive_energy_eV_per_atom": 4.86, "band_gap_eV": 0.0, "states_at_fermi_level_per_eV_per_atom": 0.53, "unenhanced_sommerfeld_coefficient_mJ_per_K2_per_mol_of_atoms": 1.26, "density_g_per_cm3": 9.52, "volume_Å3_per_atom": 20.04, "magnetic_order": "none", "formation_energy_with_spin_orbit_eV_per_atom": -0.794, "band_gap_with_spin_orbit_eV": 0.0, "states_at_fermi_level_with_spin_orbit_per_eV_per_atom": 0.53, "dimensions_of_bonding": 3, "is_polar": true, "nearest_neighbours_Å": {"Ir–In": 2.72, "Pd–In": 2.73, "Y–Ir": 2.95}, "neighbours": {"Y1": "1 Ir at 2.95 Å, 7 Pd (3 at 2.96, 3 at 3.04 and 1 at 3.05 Å) and 6 In at 3.47 Å", "Y2": "3 Ir at 2.97 Å, 5 Pd (1 at 2.98, 3 at 3.05 and 1 at 3.06 Å) and 6 In (3 at 3.35 and 3 at 3.50 Å)", "Ir": "3 In at 2.72 Å, 4 Pd (1 at 2.93 and 3 at 3.07 Å) and 4 Y (1 at 2.95 and 3 at 2.97 Å)", "Pd1": "3 In at 2.74 Å, 1 Ir at 2.93 Å, 3 Pd at 3.04 Å and 4 Y at 3.05 Å", "Pd2": "3 In at 2.78 Å, 1 Pd at 2.89 Å, 4 Y (3 at 2.96 and 1 at 2.98 Å) and 3 Ir at 3.07 Å", "Pd3": "3 In at 2.73 Å, 4 Pd (1 at 2.89 and 3 at 3.04 Å) and 4 Y (3 at 3.04 and 1 at 3.06 Å)", "In1": "3 Ir at 2.72 Å, 3 Pd at 2.78 Å and 6 Y (3 at 3.35 and 3 at 3.47 Å)", "In2": "6 Pd (3 at 2.73 and 3 at 2.74 Å) and 6 Y (3 at 3.47 and 3 at 3.50 Å)"}, "lowest_mixture_of_other_formulas": [{"formula": "YPd3In2", "space_group": "Pnma", "share_of_atoms": 0.375, "formation_energy_eV_per_atom": -0.791, "structure_is_by_analogy": true}, {"formula": "YPd2In", "space_group": "P6_3/mmc", "share_of_atoms": 0.25, "formation_energy_eV_per_atom": -0.876, "structure_is_by_analogy": true}, {"formula": "YIr2", "space_group": "Fd-3m", "share_of_atoms": 0.188, "formation_energy_eV_per_atom": -0.872, "structure_is_from": "the Materials Project"}, {"formula": "YPdIn", "space_group": "P-62m", "share_of_atoms": 0.188, "formation_energy_eV_per_atom": -0.903, "structure_is_from": "the Materials Project"}], "energy_above_that_mixture_meV_per_atom": 47}, "structure": {"cell": {"a": 4.554, "c": 8.927}, "sites": [["Y", "1a", 0, 0, 0], ["Y", "1b", "1/3", "2/3", 0.4863], ["Ir", "1a", 0, 0, 0.3308], ["Pd", "1a", 0, 0, 0.6585], ["Pd", "1b", "1/3", "2/3", 0.1526], ["Pd", "1b", "1/3", "2/3", 0.829], ["In", "1c", "2/3", "1/3", 0.254], ["In", "1c", "2/3", "1/3", 0.7457]], "relaxed_in": "r²SCAN", "before_relaxation": {"source": "a calculated one from the Open Quantum Materials Database", "space_group": "P3m1", "cell": {"a": 4.592, "c": 8.934}, "sites": [["Y", "1a", 0, 0, 0], ["Y", "1b", "1/3", "2/3", 0.4866], ["Ir", "1a", 0, 0, 0.3319], ["Pd", "1a", 0, 0, 0.6569], ["Pd", "1b", "1/3", "2/3", 0.1518], ["Pd", "1b", "1/3", "2/3", 0.8294], ["In", "1c", "2/3", "1/3", 0.2543], ["In", "1c", "2/3", "1/3", 0.746]]}}, "notes_on_the_results": {"notes": ["The formation energy is relative to hcp Y (ferromagnetic in r²SCAN, unlike the real metal; the moments lower that metal by about 40 meV per Y atom), fcc Ir, fcc Pd (ferromagnetic in r²SCAN, unlike the real metal; the moments lower that metal by about 10 meV per Pd atom) and tetragonal In.", "No lower state came from starting with parallel spins."]}, "run_times": {"relaxation_and_ground_state": ["The learned potential PET-MAD, first guess at the structure, which DFT may not use (8 atoms): 19 s on 4 vCPUs (AMD EPYC).", "r²SCAN single point, 5 runs (8 atoms): from 9 s (243 k-points, light settings) to 24 s (726 k-points) on 4 vCPUs (AMD EPYC), summing to 74 s.", "r²SCAN relaxation (8 atoms, 288 k-points, 5 steps): 12 s on 16 vCPUs (AMD EPYC).", "r²SCAN single point with band energies (8 atoms, 375 k-points, bands at 208 k-points): 14 s on 16 vCPUs (AMD EPYC).", "r²SCAN single point with density of states (8 atoms, 196 k-points, 1,568-point k-mesh for the density of states): 16 s on 16 vCPUs (AMD EPYC).", "r²SCAN+SOC single point with density of states (8 atoms, 196 k-points, 1,568-point k-mesh for the density of states): 42 s on 16 vCPUs (AMD EPYC).", "Together these used 29 vCPU-minutes."]}}